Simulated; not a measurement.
{"formula": "TeSe", "space_group": "P1", "property": "surface energy and band edges", "of": {"face": "(0 1 2)", "terminations": ["half a plane of Te, with Te at 1.21 Å beneath it as cut", "half a plane of Te, with Se at 1.32 Å beneath it as cut"]}, "method": {"name": "r²SCAN+rVV10 on a slab, with HSE06 for the band edges that are marked so", "program": "dft", "known_error": "We haven't tested such a face's values against measurement."}, "notes": ["Layers, chains or molecules can stay where the learned potential left them, with forces under the limit, so the outer atoms' moves are unsure.", "The cut leaves half of one plane on each side, and a face that ends in a whole plane can have very different values.", "The cut breaks 2.6 Te–Se (2.60 to 2.63 Å) and 0.9 Te–Te (2.83 Å) bonds per nm², for the two new faces together.", "The slab's two sides differ, so its energy and stress are their means, and any pair of numbers is in the order of the terminations.", "The slab is bare and stoichiometric. A learned potential (PET-OMat) chose its cut and starting positions, from which r²SCAN+rVV10 relaxed it, with its middle held. A reconstruction may have been missed.", "The remaining notes are on the crystal's structure and ground state.", "Without spin–orbit coupling, a narrow gap in r²SCAN+rVV10 of a compound of Sb, Te, Hg or Tl can be too wide as well as too narrow.", "With spin–orbit coupling a gap in r²SCAN+rVV10 is usually too narrow, so it needn't be nearer the real one than the gap without."], "caution": "Some of these results are doubtful; see the notes after them.", "structure": {"cell": {"a": 4.314, "b": 4.361, "c": 10.986, "alpha": 89.07, "beta": 89.46, "gamma": 61.12}, "sites": [["Te", "1a", 0, 0, 0], ["Te", "1a", 0.0043, 0.9924, 0.5149], ["Te", "1a", 0.7362, 0.7229, 0.336], ["Se", "1a", 0.5047, 0.2229, 0.1666], ["Se", "1a", 0.504, 0.23, 0.6816], ["Se", "1a", 0.7339, 0.7725, 0.8357]], "relaxed_in": "r²SCAN+rVV10", "starting_structure": "a calculated one from the Materials Project", "slab": {"atoms": 84, "thickness_A": 22.1, "surface_cell": {"a": 8.63, "b": 13.3, "gamma": 90.9}}}, "values": {"mean_surface_energy_J_per_m2": 0.29, "ionisation_energy_eV": null, "electron_affinity_eV": null, "mean_tensile_surface_stress_averaged_over_directions_N_per_m": 0.2, "outer_atoms_move_out_from_slab_middle_A": [{"Te": {"least": -0.22, "greatest": -0.07}}, {"Te": {"least": -0.3, "greatest": -0.19}}]}, "ground_state": {"method": "r²SCAN+rVV10", "program": "dft", "energy_above_hull_meV_per_atom": 2, "magnetic_order": "none"}, "notes_on_the_results": {"notes": ["Once relaxed, the slab seems to have an electric field inside, which tilts its levels from one face to the other. So its levels are unreliable, and aren't given as values.", "Relaxing forms new Te–Se bonds of 2.51 Å in place of severed ones.", "It moves Te atoms by up to 1.1 Å, so the values are of a face that has rearranged, and may no longer end as it was cut.", "The values leave out spin–orbit coupling, which takes the crystal's gap from 0.65 to 0.51 eV, and can move both band edges."]}, "run_times": {"this_property": ["The learned potential PET-OMat, first guess at the structure, which DFT may not use (6 atoms): 7 s on 4 vCPUs (Intel Xeon).", "The learned potential PET-OMat, screening and relaxations of candidate slabs, 6 runs (at most 128 atoms): from 46 s (1 face) to 2.6 min (14 faces) on 16 vCPUs (AMD EPYC), summing to 8.4 min.", "r²SCAN+rVV10 single point, 45 runs: from 6 s (6 atoms, 210 k-points) to 6.8 min (84 atoms, 35 k-points, cell with vacuum) on 16 vCPUs, summing to 81 min.", "r²SCAN+rVV10 single point, 3 runs (6 atoms, 189 k-points): 16 to 17 s each on 4 vCPUs (AMD EPYC), summing to 50 s.", "r²SCAN+rVV10 relaxation in a fixed cell, 12 runs (6 k-points, cell with vacuum): from 80 s (48 atoms, 7 steps) to 4.0 min (84 atoms, 7 steps) on 16 vCPUs, summing to 31 min.", "r²SCAN+rVV10 single point with band energies, 6 runs (12 k-points, bands at 17 k-points, cell with vacuum): from 4.0 min (72 atoms) to 6.4 min (84 atoms) on 16 vCPUs (AMD EPYC), summing to 32 min.", "r²SCAN+rVV10 single point with band energies, 2 runs (6 atoms, bands at 1 k-point): 10 s (96 k-points) and 11 s (112 k-points) on 4 vCPUs (AMD EPYC).", "HSE06 single point with band energies (6 atoms, 96 k-points, bands at 6 k-points): 44 s on 16 vCPUs (AMD EPYC).", "HSE06 single point, 6 runs (4 k-points, cell with vacuum): from 49 min (48 atoms) to 4.1 h (60 atoms) on 32 vCPUs, summing to 13 h.", "Together these used 450 vCPU-hours.", "These runs were for 10 cuts of its faces together."]}}